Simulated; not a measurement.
{"formula": "Ba2AgZrSe5", "space_group": "Cmc2_1", "property": "plasma frequency and Fermi velocity", "method": {"name": "r²SCAN+rVV10", "program": "The DFT code and BoltzTraP2 26.3.1", "known_error": "In our tests on 28 metals, its plasma frequencies missed the measured ones by 13% in the median and were mostly too high, most of all in the magnets Fe and FeSn, at 1.7 and 2.6 times the measured."}, "notes": ["BoltzTraP2 interpolated the bands from 551 irreducible k-points. The sums over the Fermi surface are at 300 K, without spin–orbit coupling. The plasma frequency is Drude's, unscreened. All electrons are taken to have one mean free path λ, which isn't calculated. Correlations that make electrons heavier are left out."], "values": {"plasma_frequency_eV": 1.52, "rms_fermi_velocity_1e5_m_per_s": 2.55, "resistivity_times_mean_free_path_1e-16_ohm_m2": 56.5, "lowest_plasma_frequency_eV": 0.55, "highest_plasma_frequency_eV": 2.02, "resistivity_times_mean_free_path_along_best_axis_1e-16_ohm_m2": 33.7, "resistivity_times_mean_free_path_along_worst_axis_1e-16_ohm_m2": 413}, "structure": {"cell": {"a": 4.116, "b": 18.594, "c": 13.094}, "sites": [["Ag", "4a", 0, 0.0466, 0], ["Ba", "4a", 0, 0.3721, 0.1213], ["Ba", "4a", 0, 0.3826, 0.7474], ["Zr", "4a", 0, 0.2969, 0.4252], ["Se", "4a", 0, 0.0046, 0.6779], ["Se", "4a", 0, 0.1557, 0.4318], ["Se", "4a", 0, 0.1958, 0.0663], ["Se", "4a", 0, 0.2071, 0.7879], ["Se", "4a", 0, 0.4455, 0.3877]], "relaxed_in": "r²SCAN+rVV10", "starting_structure": "a calculated one from the Alexandria database"}, "ground_state": {"method": "r²SCAN+rVV10", "program": "dft", "energy_above_hull_meV_per_atom": 78, "magnetic_order": "none"}, "notes_on_the_results": {"notes": ["The plasma frequency is 2.02 eV along a, 1.60 along c and 0.55 along b, with a root mean square of 1.52. On their own k-mesh, these sums have 0.38 states per eV and atom at the Fermi level.", "The resistivity times λ is 33.7 × 10⁻¹⁶ Ω m² along a, 47.4 along c and 413 along b, with a harmonic mean of 56.5."]}, "run_times": {"this_property": ["r²SCAN+rVV10 single point with band energies, 7 runs (18 atoms, 120 k-points): from 52 s (bands at 44 k-points) to 4.0 min (bands at 320 k-points) on 16 vCPUs, summing to 15 min.", "BoltzTraP2, band interpolation and Boltzmann transport, 4 runs (18 atoms, 6 bands): from 2 s (88 irreducible k-points) to 3 s (551 irreducible k-points) on 4 vCPUs (AMD EPYC), summing to 10 s.", "Together these used 4.1 vCPU-hours."]}}